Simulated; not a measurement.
{"material": "amorphous Hf₅₅Si₂₆Al₁₉ oxide", "nominal_atomic_percent": {"Al": 6.54, "Hf": 18.93, "O": 65.58, "Si": 8.95}, "how_its_cells_were_made": "The learned potential PET-MAD-S 1.6 cooled 6 melts of about 101 atoms (starting temperature 3900 to 4400 K) at 86 to 98 K/ps, with its pressure corrected to DFT's, to 45% of their starting temperature, and then to 300 K in a few ps. VASP, in r²SCAN+rVV10 without spin, then relaxed each glass's atoms and volume at 0 K. Springs kept the hot anions from pairing. So fast a quench leaves more disorder than a real glass has, and the composition may really crystallise or unmix.", "cell": "Number 5 of 6. One cell's values scatter about the glass's.", "atoms_in_the_cell": {"Al": 6, "Hf": 19, "O": 65, "Si": 9}, "structure": {"method": "A learned potential's quench, last relaxed in r²SCAN+rVV10 by our DFT code.", "cubic_cell_side_angstrom": 10.851, "positions_angstrom": {"Al": [[10.8, 0.67, 1.55], [7.96, 3.16, 8.43], [1.69, 10.73, 7.97], [6.63, 2.91, 0.49], [2.34, 0.31, 5.43], [4.44, 0.96, 3.98]], "Hf": [[7.64, 0.16, 2.67], [1.48, 3.0, 3.79], [3.41, 3.08, 6.41], [4.04, 4.69, 1.11], [8.83, 5.6, 10.23], [0.65, 7.46, 8.92], [6.9, 9.02, 7.42], [10.59, 9.22, 5.88], [5.64, 6.03, 5.68], [9.99, 8.73, 2.45], [4.93, 8.95, 3.6], [8.14, 10.78, 10.32], [9.81, 1.37, 4.82], [9.69, 5.05, 3.56], [0.88, 5.71, 1.03], [1.54, 4.24, 9.0], [1.25, 5.66, 6.09], [8.88, 6.37, 6.98], [2.22, 8.84, 0.83]], "O": [[4.97, 2.93, 10.65], [3.15, 3.2, 2.24], [0.57, 7.46, 1.89], [1.54, 9.85, 6.42], [7.42, 1.45, 1.05], [6.66, 10.75, 6.5], [2.44, 4.58, 10.82], [1.46, 3.75, 7.06], [8.64, 8.31, 5.97], [0.91, 1.07, 4.63], [3.7, 10.27, 4.66], [5.87, 8.44, 1.89], [9.65, 5.42, 1.23], [8.75, 1.66, 9.0], [5.28, 1.86, 5.37], [10.1, 0.9, 10.84], [3.08, 8.37, 2.67], [5.95, 3.88, 1.8], [10.18, 5.46, 5.6], [10.83, 3.2, 9.71], [3.72, 9.62, 10.72], [6.81, 6.19, 2.55], [2.73, 1.68, 10.79], [9.63, 0.77, 2.87], [2.86, 5.86, 2.3], [1.85, 6.07, 8.04], [7.73, 1.32, 4.56], [5.7, 4.59, 4.3], [0.07, 7.44, 6.92], [7.56, 3.81, 10.13], [10.4, 3.24, 4.5], [8.68, 9.83, 1.16], [6.82, 6.9, 7.29], [8.17, 9.61, 8.77], [4.21, 7.01, 4.42], [0.64, 9.95, 1.38], [1.62, 6.91, 4.55], [0.47, 0.98, 8.45], [3.32, 3.1, 8.64], [1.88, 7.25, 10.64], [5.05, 6.28, 0.58], [8.15, 9.21, 3.57], [9.39, 7.13, 8.9], [0.63, 4.58, 2.73], [0.14, 5.62, 9.94], [7.24, 2.53, 6.98], [9.23, 7.11, 3.54], [5.82, 10.8, 3.39], [3.72, 0.71, 2.29], [7.55, 6.94, 0.14], [8.12, 3.95, 3.2], [6.32, 8.14, 4.9], [4.48, 0.73, 9.11], [4.54, 4.74, 6.68], [3.07, 1.95, 4.63], [5.24, 9.14, 8.5], [8.75, 4.7, 8.11], [2.75, 1.06, 7.02], [0.04, 9.37, 4.01], [1.21, 1.77, 1.99], [9.71, 0.06, 6.27], [7.73, 6.11, 5.1], [6.24, 10.45, 10.57], [2.41, 4.36, 4.95], [1.35, 9.33, 9.05]], "Si": [[6.73, 1.4, 5.92], [6.33, 7.04, 1.21], [7.95, 7.78, 4.5], [2.8, 1.76, 1.56], [2.83, 6.94, 3.52], [6.69, 4.65, 3.05], [10.35, 1.7, 9.44], [4.91, 10.11, 9.74], [3.91, 2.09, 9.74]]}}, "density": {"method": "The volume that VASP's r²SCAN+rVV10 gave after the learned potential's quench.", "known_error": "It was 4% from the measured density (root mean square) in 45 oxide glasses and dense films.", "g_per_cm3": 6.3}, "thermal_conductivity": {"method": "Calculated by the harmonic theory of Allen and Feldman, in r²SCAN+rVV10 without spin, by our plane-wave PAW DFT code. That relaxed the cell's atoms again at its volume, to 0.003 eV/Å, and found its force constants by perturbation theory, at 500 eV and Γ. They were interpolated to 4×4×4 wavevectors, with the long-ranged forces of the Born charges. A mode's diffusivity sums its couplings to the others by the heat flux, and we gave that sum's delta function a Gaussian's standard deviation of 1.3 meV, which is four spacings of the lower half of the modes. The modes have Bose–Einstein statistics, and the structure is frozen at every temperature. Anharmonicity, the long free paths of sound waves, any electrons' heat and a film's interfaces are left out.", "known_error": "It usually reads low, and it failed its check on films. For about 55 bulk oxide glasses at room temperature, it gave a median 0.8 of the measured value, and 0.65 to 1.1 for eight in ten. About a quarter of those were measured as diffusivities, which we multiplied by our own heat capacities. For 19 oxide and nitride films the median was 0.8 too, but that range was 0.5 to 1.6, and it predicted the changes between one laboratory's films no better than assuming none. In–Zn and In–Ga–Zn oxides read 0.45 to 0.75, and no oxide of Hf or Zr could be checked. Other temperatures are nearly unchecked, and the cold values can be much lower still, as Si₃N₄'s was at 100 K.", "at_300_k_w_per_m_k": 0.721, "along_x_y_and_z_at_300_k_w_per_m_k": [0.752, 0.662, 0.749], "by_temperature_w_per_m_k": {"100 K": 0.347, "150 K": 0.481, "200 K": 0.584, "250 K": 0.663, "300 K": 0.721, "400 K": 0.798, "500 K": 0.843, "600 K": 0.871}}, "dielectric_response": {"method": "Perturbation theory in r²SCAN+rVV10 by our DFT code, on a shifted 2×2×2 mesh, with the ions' part from the harmonic modes at Γ. One soft mode can dominate that part in a cell.", "known_error": "These weren't themselves checked against measurements. In 356 oxide cells both constants were a median 2% above those of a method in VASP, whose static constant erred by about 25% against measured oxides. That one was 1.6 to 1.8 times too high for five of nine films with much La or Zr, and only 0.4 to 0.6 of the four highest measured constants, those of Nb₂O₅, SrTa₂O₆, LaLuO₃ and a bismuth borate.", "electronic_dielectric_constant": 3.38, "static_dielectric_constant": 10.5, "mean_born_charges_e": {"Al": 2.97, "Hf": 4.62, "O": -2.11, "Si": 3.5}}, "run_times": ["r²SCAN+rVV10 relaxation, perturbation theory with a field and Allen–Feldman sums in our DFT code (99 atoms): 685 s on 16 vCPUs (AMD EPYC)."]}